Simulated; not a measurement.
{"material": "amorphous SiO₂/largely crystalline HfO₂ with an oxide layer of 75% Al and 25% Ti", "family": "dipole layers between amorphous silica and largely crystalline hafnia", "design": {"dopant": "Al", "codopant": "Ti", "share": 25}, "added_cations_1e14_per_cm2": {"Al": 5.44, "Ti": 1.81}, "method": "Learned potentials made this structure. NEP89 quenched the two films, and PET-MAD relaxed them, and then, with every mass set to 25 u, melted the middle of the stack at 5000 K, held it at 3200 K for 4.5 ps, cooled it to 1400 K in 9 ps and then to 100 K, and relaxed it. r²SCAN at 500 eV (PAW, Γ point, dipole correction) then relaxed it for up to 12 steps, towards 0.12 eV/Å. Atoms tagged 0 stayed where the potentials put them, and those tagged 2 moved as one body. The undoped stacks' and crystalline oxides' values were calculated beforehand in the DFT code, with the same PAW files. A threshold shift is the vacuum step of a blank, which is the same stack with a layer of HfO₂, less this stack's.", "check_against_measurements": "This method missed its check: for six elements, differences between mean shifts were 0.32 V off, where 0.25 was allowed and predicting no change gives 0.44. That supports a large change's direction, and not its size. The other quantities are unchecked. Measured with Al alone, in other stacks: +40 mV for each 10¹⁴/cm² (Suarez-Segovia et al., IEEE Electron Device Letters), and +0.12 V for 0.56 nm of its oxide (Zheng et al., IEEE Transactions on Electron Devices, 2022). Measured with Ti alone, in other stacks: about +0.25 V for 1 nm of its oxide (Maeng et al., Applied Physics Letters 96, 082905, 2010).", "limits": "There is no silicon channel, gate metal or fixed charge, and the layer was put at the interface by hand. The potentials have no explicit long-range electrostatics. PET-MAD's energies favour large dipoles more than r²SCAN's do, so it probably exaggerates differences between layers. The slab's free faces can set its gap. The melt's height is fixed by an assumed volume for each oxide, which the added thickness mostly repeats.", "note": "This is one small glass. Its step scatters from glass to glass by 0.6 to 1.2 V, depending on the layer, so only the mean of many is a prediction. A state's shares are as the DFT code divides it among the atoms, and another division would give other shares.", "zero_of_the_shifts": "The blank only adds HfO₂ to HfO₂, which should shift nothing, yet its vacuum step lies 0.26 ± 0.05 V from that of the stack with no layer, for an unknown cause. So the zero of these shifts is unsure by about that much, and those from the blank were mostly more negative than the measured ones.", "threshold_shift_of_all_cells_V": {"mean": 0.167, "standard_error": 0.069, "cells": 128, "mean_from_the_stack_with_no_layer": 0.431}, "r2SCAN": {"vacuum_step_hafnia_less_silica_eV": -1.909, "slab_gap_eV": 2.843, "highest_filled_state_shares": {"O": 0.95, "Si": 0.01, "Hf": 0.04, "Ti": 0.0, "Al": 0.0}, "lowest_empty_state_shares": {"O": 0.2, "Si": 0.0, "Hf": 0.03, "Ti": 0.76, "Al": 0.0}, "threshold_shift_V": -0.09, "largest_force_left_eV_per_angstrom": 0.114, "dopants": {"Al": {"effective_coordination_number": 4.19, "oxygen_bond_angstrom": 1.807, "share_of_its_oxygens_on_Si": 0.14, "share_of_its_oxygens_on_Hf": 0.86}, "Ti": {"effective_coordination_number": 4.54, "oxygen_bond_angstrom": 1.901, "share_of_its_oxygens_on_Si": 0.0, "share_of_its_oxygens_on_Hf": 0.89}}, "Si_O_Si_bridges": 44, "oxygens_on_one_Si": 8, "O_O_bonds": 0}, "HSE06_on_that_structure": {"vacuum_step_hafnia_less_silica_eV": -1.997, "slab_gap_eV": 4.095}, "structure_from_the_learned_potentials": {"cell_angstrom": [10.5, 10.5, 28.0], "elements": "O O O O Si O O Si O O O Si O O Si O O Si O O O O O O O O O O Si O Si O Si O O Si O Si O O O O Si O Si O O Si O O Si Si Si O O Si O O O O O Si Si O Si Si O Si Si Si O O O O O O O O O O O Hf Hf O Hf Hf O O O O O O O O O O O O O Hf O Hf O Hf O O O Hf O O O O Hf O O O O O Hf O Hf O Hf Hf Hf Hf Hf Hf Hf Hf O O O Hf Hf O O Hf O O O Hf O Hf O O Ti Al Al Al Ti O O O O O O O O Al O Al O Al O", "tags": "101111010100111100110011010010011000100010010101010101110000000101001001112111112221212111222121222222121211122211112212112111112122122222221112111111111111111111111", "positions_angstrom": [[1.025, 2.092, 9.471], [8.316, 8.392, 5.234], [5.023, 3.935, 11.525], [1.999, 0.566, 11.899], [1.538, 2.07, 12.323], [8.767, 4.658, 12.353], [6.318, 6.711, 5.056], [4.27, 2.497, 11.652], [1.421, 1.264, 5.309], [6.7, 0.668, 9.909], [6.534, 1.057, 5.734], [5.37, 5.598, 5.747], [4.82, 9.323, 10.094], [4.396, 5.023, 9.266], [8.01, 10.495, 10.541], [0.09, 2.575, 11.775], [9.181, 1.003, 5.376], [1.27, 0.757, 8.606], [7.823, 10.308, 12.144], [9.245, 0.983, 10.258], [0.269, 9.429, 5.51], [5.67, 9.144, 5.542], [7.814, 7.09, 12.119], [3.362, 7.432, 8.956], [2.613, 5.385, 7.35], [6.824, 5.329, 10.517], [7.86, 4.992, 7.912], [8.038, 2.604, 7.092], [5.229, 5.267, 10.635], [3.978, 0.631, 5.51], [2.709, 4.539, 5.966], [9.208, 6.017, 10.02], [3.913, 8.006, 10.388], [3.137, 3.019, 6.263], [5.168, 0.045, 7.808], [8.206, 8.943, 8.134], [1.246, 9.987, 9.65], [0.126, 0.5, 5.893], [1.202, 4.577, 5.374], [2.591, 0.856, 7.68], [2.722, 2.988, 11.759], [9.595, 8.329, 7.556], [6.825, 8.054, 5.817], [4.684, 6.762, 11.137], [2.78, 1.459, 6.178], [4.392, 1.482, 10.313], [8.992, 4.563, 5.572], [8.19, 5.753, 11.301], [10.44, 6.802, 5.582], [4.736, 1.875, 13.095], [10.389, 5.257, 6.055], [1.529, 9.666, 11.255], [3.793, 6.082, 8.191], [0.404, 9.16, 12.328], [9.333, 3.53, 9.537], [7.926, 10.246, 13.746], [3.939, 5.173, 5.078], [8.042, 10.459, 7.569], [7.034, 8.044, 7.446], [0.086, 0.824, 7.505], [4.993, 6.322, 7.148], [9.786, 8.22, 5.94], [7.77, 4.099, 6.562], [8.223, 9.077, 9.746], [9.235, 4.966, 8.781], [5.193, 0.288, 9.475], [6.305, 4.276, 5.904], [5.329, 0.082, 6.185], [10.116, 2.346, 10.249], [7.97, 1.132, 6.457], [10.423, 5.112, 7.689], [2.665, 8.506, 11.285], [4.776, 5.276, 17.102], [9.901, 3.694, 19.284], [5.718, 7.105, 22.89], [9.769, 7.078, 19.333], [4.656, 3.663, 19.261], [9.973, 5.883, 17.209], [4.606, 10.499, 19.238], [1.665, 0.271, 18.234], [8.481, 1.853, 21.128], [1.761, 8.85, 22.517], [4.347, 0.101, 21.417], [9.247, 0.463, 14.376], [9.594, 3.603, 21.417], [5.988, 5.244, 18.796], [5.759, 5.348, 20.934], [3.522, 3.401, 15.301], [7.158, 7.159, 19.052], [6.493, 10.465, 14.458], [8.16, 7.099, 22.943], [2.908, 0.101, 22.941], [3.232, 5.352, 21.129], [1.341, 2.593, 16.82], [0.467, 7.103, 22.889], [2.101, 5.686, 17.009], [5.718, 3.601, 22.892], [0.51, 8.849, 20.932], [2.908, 3.601, 22.944], [1.76, 5.351, 22.516], [8.159, 0.1, 22.941], [7.013, 8.85, 22.518], [7.277, 5.798, 17.1], [1.761, 1.849, 22.517], [1.795, 7.118, 19.143], [0.509, 5.352, 20.93], [9.858, 0.133, 19.263], [0.732, 8.928, 18.767], [4.508, 7.0, 19.257], [3.231, 1.852, 21.128], [8.483, 8.85, 21.128], [8.48, 5.352, 21.126], [0.05, 9.14, 14.275], [6.845, 1.265, 16.903], [1.922, 3.702, 18.915], [1.0, 10.477, 15.501], [8.159, 3.602, 22.944], [5.759, 1.843, 20.935], [5.525, 9.096, 15.677], [0.508, 1.842, 20.933], [3.224, 3.736, 17.283], [7.027, 3.463, 18.246], [7.011, 1.849, 22.519], [5.758, 8.797, 18.858], [4.807, 2.013, 15.109], [0.704, 5.348, 18.859], [0.506, 2.051, 18.694], [0.086, 2.097, 15.337], [4.346, 3.602, 21.421], [5.715, 1.761, 18.742], [2.908, 7.1, 22.942], [5.759, 8.849, 20.934], [2.083, 8.568, 17.21], [9.597, 0.102, 21.415], [7.011, 5.351, 22.519], [3.231, 8.851, 21.127], [0.468, 3.603, 22.886], [4.346, 7.103, 21.418], [5.719, 0.102, 22.89], [0.467, 0.101, 22.889], [9.38, 1.778, 17.254], [8.376, 0.023, 17.752], [8.715, 3.044, 15.133], [9.597, 7.102, 21.415], [5.931, 7.328, 14.733], [6.986, 9.017, 17.067], [8.649, 7.128, 17.883], [3.123, 7.212, 17.882], [0.661, 5.892, 15.815], [2.374, 10.235, 16.63], [6.226, 5.428, 15.729], [4.554, 8.215, 17.186], [3.948, 10.489, 15.698], [4.361, 2.063, 17.277], [8.419, 8.688, 14.197], [9.556, 8.769, 17.458], [7.835, 5.695, 14.606], [1.36, 2.116, 13.902], [7.095, 0.053, 19.188], [7.699, 2.824, 16.629], [0.166, 4.545, 14.813], [7.496, 7.209, 13.779], [0.51, 7.403, 14.958], [9.048, 4.478, 14.071], [6.266, 3.579, 15.549]]}, "structure_after_r2SCAN": {"cell_angstrom": [10.5, 10.5, 28.0], "elements": "O O O O Si O O Si O O O Si O O Si O O Si O O O O O O O O O O Si O Si O Si O O Si O Si O O O O Si O Si O O Si O O Si Si Si O O Si O O O O O Si Si O Si Si O Si Si Si O O O O O O O O O O O Hf Hf O Hf Hf O O O O O O O O O O O O O Hf O Hf O Hf O O O Hf O O O O Hf O O O O O Hf O Hf O Hf Hf Hf Hf Hf Hf Hf Hf O O O Hf Hf O O Hf O O O Hf O Hf O O Ti Al Al Al Ti O O O O O O O O Al O Al O Al O", "tags": "101111010100111100110011010010011000100010010101010101110000000101001001112111112221212111222121222222121211122211112212112111112122122222221112111111111111111111111", "positions_angstrom": [[1.031, 2.103, 9.457], [8.316, 8.392, 5.234], [5.036, 4.024, 11.527], [2.07, 0.604, 11.801], [1.59, 2.101, 12.225], [8.772, 4.763, 12.177], [6.318, 6.711, 5.056], [4.266, 2.582, 11.512], [1.421, 1.264, 5.309], [6.692, 0.726, 9.853], [6.534, 1.057, 5.734], [5.37, 5.598, 5.747], [4.782, 9.407, 10.113], [4.367, 5.029, 9.274], [8.002, 10.544, 10.46], [0.091, 2.561, 11.761], [9.181, 1.003, 5.376], [1.27, 0.757, 8.606], [7.798, 10.396, 12.053], [9.256, 1.0, 10.186], [0.269, 9.429, 5.51], [5.67, 9.144, 5.542], [7.814, 7.222, 11.945], [3.39, 7.457, 8.938], [2.613, 5.385, 7.35], [6.816, 5.398, 10.419], [7.86, 4.992, 7.912], [8.038, 2.604, 7.092], [5.232, 5.334, 10.602], [3.978, 0.631, 5.51], [2.709, 4.539, 5.966], [9.218, 6.114, 9.915], [3.911, 8.056, 10.364], [3.137, 3.019, 6.263], [5.168, 0.045, 7.808], [8.206, 8.943, 8.134], [1.243, 9.976, 9.618], [0.126, 0.5, 5.893], [1.202, 4.577, 5.374], [2.591, 0.856, 7.68], [2.714, 3.06, 11.606], [9.595, 8.329, 7.556], [6.825, 8.054, 5.817], [4.71, 6.83, 11.114], [2.78, 1.459, 6.178], [4.394, 1.598, 10.168], [8.992, 4.563, 5.572], [8.183, 5.87, 11.163], [10.44, 6.802, 5.582], [4.711, 1.885, 12.912], [10.389, 5.257, 6.055], [1.544, 9.698, 11.214], [3.793, 6.082, 8.191], [0.359, 9.281, 12.253], [9.334, 3.56, 9.563], [7.831, 10.345, 13.641], [3.939, 5.173, 5.078], [8.042, 10.459, 7.569], [7.034, 8.044, 7.446], [0.086, 0.824, 7.505], [4.993, 6.322, 7.148], [9.786, 8.22, 5.94], [7.77, 4.099, 6.562], [8.205, 9.096, 9.738], [9.235, 4.966, 8.781], [5.183, 0.342, 9.437], [6.305, 4.276, 5.904], [5.329, 0.082, 6.185], [10.122, 2.358, 10.227], [7.97, 1.132, 6.457], [10.423, 5.112, 7.689], [2.658, 8.518, 11.286], [4.725, 5.357, 16.788], [9.779, 3.808, 18.962], [5.575, 7.211, 22.559], [9.642, 7.189, 19.004], [4.533, 3.773, 18.928], [9.911, 5.969, 16.89], [4.481, 10.59, 18.904], [1.564, 0.383, 18.004], [8.338, 1.96, 20.797], [1.618, 8.956, 22.185], [4.204, 0.208, 21.086], [9.12, 0.566, 14.311], [9.452, 3.71, 21.086], [5.896, 5.346, 18.48], [5.616, 5.454, 20.603], [3.526, 3.5, 15.053], [7.04, 7.291, 18.694], [6.365, 10.559, 14.262], [8.017, 7.206, 22.612], [2.766, 0.207, 22.61], [3.089, 5.458, 20.798], [1.266, 2.698, 16.568], [0.325, 7.209, 22.557], [2.053, 5.784, 16.726], [5.575, 3.707, 22.561], [0.368, 8.956, 20.6], [2.766, 3.707, 22.613], [1.617, 5.457, 22.185], [8.017, 0.207, 22.61], [6.87, 8.956, 22.187], [7.21, 5.84, 16.824], [1.618, 1.955, 22.186], [1.664, 7.217, 18.848], [0.366, 5.458, 20.599], [9.72, 0.201, 18.931], [0.591, 9.028, 18.451], [4.372, 7.108, 18.943], [3.089, 1.959, 20.797], [8.34, 8.957, 20.796], [8.337, 5.458, 20.795], [-0.051, 9.224, 14.173], [6.738, 1.422, 16.593], [1.814, 3.807, 18.646], [0.89, 10.587, 15.328], [8.017, 3.709, 22.613], [5.616, 1.949, 20.604], [5.343, 9.122, 15.336], [0.365, 1.948, 20.601], [3.153, 3.825, 17.012], [6.927, 3.559, 17.985], [6.868, 1.956, 22.188], [5.626, 8.907, 18.516], [4.771, 2.057, 14.903], [0.607, 5.437, 18.553], [0.392, 2.154, 18.404], [0.031, 2.214, 15.08], [4.203, 3.709, 21.09], [5.616, 1.859, 18.435], [2.766, 7.207, 22.611], [5.617, 8.955, 20.603], [1.977, 8.696, 16.945], [9.454, 0.208, 21.084], [6.869, 5.457, 22.188], [3.089, 8.957, 20.796], [0.326, 3.709, 22.555], [4.204, 7.209, 21.087], [5.576, 0.208, 22.559], [0.325, 0.208, 22.557], [9.279, 1.894, 16.986], [8.247, 0.127, 17.402], [8.658, 3.17, 14.892], [9.454, 7.208, 21.084], [5.835, 7.357, 14.424], [6.793, 9.185, 16.721], [8.551, 7.202, 17.547], [2.994, 7.328, 17.6], [0.632, 5.959, 15.536], [2.294, 10.371, 16.408], [6.144, 5.494, 15.432], [4.427, 8.259, 16.861], [3.834, 10.566, 15.434], [4.221, 2.11, 17.02], [8.316, 8.784, 14.077], [9.418, 8.852, 17.085], [7.825, 5.815, 14.404], [1.473, 2.145, 13.805], [6.986, 0.162, 18.855], [7.65, 2.954, 16.376], [0.16, 4.591, 14.557], [7.444, 7.311, 13.584], [0.484, 7.471, 14.707], [9.018, 4.592, 13.874], [6.22, 3.673, 15.271]]}, "run_times": ["melt and quench of 2 cells with the learned potential PET-MAD, 64 runs (165 atoms): 2,324 to 6,083 s each on 4 vCPUs (AMD EPYC, Intel Xeon).", "r²SCAN relaxation, 128 runs (165 atoms): 109 to 715 s each on 16 vCPUs (AMD EPYC, Intel Xeon).", "HSE06 single point, 4 runs (165 atoms): 461 to 932 s each on 16 vCPUs (AMD EPYC, Intel Xeon)."]}